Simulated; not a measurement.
{"formula": "TaICl3", "space_group": "Immm", "property": "band gap", "method": {"name": "HSE06, without phonons or spin–orbit coupling, but for the values that name the coupling", "program": "dft", "known_error": "We have no test on such crystals, and in our tests on other compounds of early transition metals HSE06 was usually wider than the measured gap, mostly an edge of absorption, by 0.4 to 1.0 eV."}, "notes": ["HSE06's band edges were sought on its k-mesh, at points where the ground state's bands lie at or near their edges, and where its own levels pointed to a narrower gap. So a place that symmetry doesn't fix is usually taken from those bands, and is only rough.", "The change that spin–orbit coupling makes to the gap is from HSE06 made self-consistent with it.", "Coordinates of k are in the reciprocal axes of the conventional cell."], "values": {"band_gap_eV": 2.15, "gap_type": "direct", "valence_top_at": "near k = (0, 0.21, 0)", "conduction_bottom_at": "near k = (0, 0.21, 0)", "least_direct_gap_eV": 2.15, "band_gap_with_spin_orbit_eV": 2.06, "gap_type_with_spin_orbit": "indirect, but nearly direct", "least_direct_gap_with_spin_orbit_eV": 2.07}, "structure": {"cell": {"a": 7.156, "b": 8.07, "c": 9.682}, "sites": [["Ta", "4e", 0.2943, 0, 0], ["I", "4i", 0, 0, 0.2035], ["Cl", "4j", 0.5, 0, 0.2], ["Cl", "8n", 0.2624, 0.2843, 0]], "relaxed_in": "r²SCAN+rVV10", "starting_structure": "a calculated one, made by putting other elements into a structure from the Materials Project or the Crystallography Open Database and relaxing it with the learned potential PET-OMat"}, "ground_state": {"method": "r²SCAN+rVV10", "program": "dft", "energy_above_hull_meV_per_atom": 17, "band_gap_eV": 1.45, "band_gap_with_spin_orbit_eV": 1.38, "magnetic_order": "none"}, "notes_on_the_results": {"notes": ["The valence bands are as high at Γ, to within 0.01 eV."]}, "run_times": {"this_property": ["HSE06 single point with band energies, 2 runs (10 atoms): 10 s (16 k-points, bands at 1 k-point) and 29 s (4×4×4 k-mesh, bands at 2 k-points) on 16 vCPUs (Intel Xeon).", "HSE06+SOC single point with band energies (10 atoms, 16 k-points, bands at 1 k-point): 51 s on 16 vCPUs (Intel Xeon).", "Together these used 24 vCPU-minutes."]}}